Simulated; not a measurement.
{"series": "The ions of HfFₙ(NMe2), in the gas", "what_changes": "the number of F ligands, n", "about": "These values are gathered from the members' own records, and the series may have further members that aren't given here. A pair of members is compared in the methods that have both. The methods disagree on it if two put it in opposite orders, each by more than any stated margin, and it's otherwise too close to tell if one is within that margin. Signs are counted likewise. A percentage is null where the mean size is within the margin. Agreement between methods doesn't show that they're right.", "quantities": [{"quantity": "the vertical ionisation energy, in eV", "methods_and_checks": ["Single points in PySCF, in a triple-zeta basis with diffuse functions (quadruple zeta for CCSD(T)), on ωB97X-D3(BJ) structures, with a shared spin–orbit shift and, unless the value is vertical, zero-point energy. A member may never have been made. The check that follows covers only the members that are marked as within it. On 24 measured vertical ionisation energies of transition metals' compounds (d⁰ and d¹⁰ halides and oxides, metallocenes and two carbonyls), ωB97M-V is off by a mean of 0.22 eV (2.3%), which passes the limit of 5% that was set beforehand, as do its trends."], "members": [{"member": "Hf(NMe2)", "note": "In the reference determinant of CCSD(T), Hf(NMe2)⁺ at the neutral's structure is a mixture of spins (⟨S²⟩ is 0.48, against 0.00 for a pure singlet), which makes CCSD(T) and B2GP-PLYP-D3(BJ) less sure.", "ωB97M-V": 6.02, "PBE0-D3(BJ)": 6.0, "r²SCAN-D4": 5.97, "B2GP-PLYP-D3(BJ)": 5.98, "CCSD(T)": 6.02}, {"member": "HfF(NMe2)", "ωB97M-V": 6.82, "PBE0-D3(BJ)": 6.57, "r²SCAN-D4": 6.39, "B2GP-PLYP-D3(BJ)": 6.66, "CCSD(T)": 6.87}, {"member": "HfF2(NMe2)", "ωB97M-V": 7.04, "PBE0-D3(BJ)": 7.1, "r²SCAN-D4": 7.14, "B2GP-PLYP-D3(BJ)": 7.02, "CCSD(T)": 7.01}, {"member": "HfF3(NMe2)", "ωB97M-V": 9.09, "PBE0-D3(BJ)": 8.97, "r²SCAN-D4": 8.84, "B2GP-PLYP-D3(BJ)": 9.13, "CCSD(T)": 9.22}], "agreement": {"margin": 0.05, "all methods": {"on_each_member's_sign": {"agree": 4, "disagree": 0}, "on_each_pair's_order": {"agree": 6, "disagree": 0}}, "PBE0-D3(BJ) against ωB97M-V": {"on_each_member's_sign": {"agree": 4, "disagree": 0}, "on_each_pair's_order": {"agree": 6, "disagree": 0}, "mean_difference": -0.0825, "mean_absolute_difference_as_percent_of_the_mean_size": 1.6, "mean_absolute_difference_in_changes_between_members_as_percent_of_their_mean_size": 10.9}, "r²SCAN-D4 against ωB97M-V": {"on_each_member's_sign": {"agree": 4, "disagree": 0}, "on_each_pair's_order": {"agree": 6, "disagree": 0}, "mean_difference": -0.158, "mean_absolute_difference_as_percent_of_the_mean_size": 2.9, "mean_absolute_difference_in_changes_between_members_as_percent_of_their_mean_size": 19.0}, "B2GP-PLYP-D3(BJ) against ωB97M-V": {"on_each_member's_sign": {"agree": 4, "disagree": 0}, "on_each_pair's_order": {"agree": 6, "disagree": 0}, "mean_difference": -0.045, "mean_absolute_difference_as_percent_of_the_mean_size": 0.9, "mean_absolute_difference_in_changes_between_members_as_percent_of_their_mean_size": 6.6}, "CCSD(T) against ωB97M-V": {"on_each_member's_sign": {"agree": 4, "disagree": 0}, "on_each_pair's_order": {"agree": 6, "disagree": 0}, "mean_difference": 0.0375, "mean_absolute_difference_as_percent_of_the_mean_size": 0.7, "mean_absolute_difference_in_changes_between_members_as_percent_of_their_mean_size": 5.6}}}, {"quantity": "the adiabatic ionisation energy, in eV", "methods_and_checks": ["Single points in PySCF, in a triple-zeta basis with diffuse functions (quadruple zeta for CCSD(T)), on ωB97X-D3(BJ) structures, with a shared spin–orbit shift and, unless the value is vertical, zero-point energy. A member may never have been made. Each ion has the lowest form that any start reached. Other isomers weren't searched for, and may lie lower. The check that follows covers only the members that are marked as within it. On 23 measured adiabatic ionisation energies of transition metals' compounds (small oxides, carbonyls, Cp compounds and three monofluorides), ωB97M-V is off by a mean of 0.22 eV (2.9%), which passes the limit of 5% that was set beforehand, as do its trends."], "members": [{"member": "Hf(NMe2)", "note": "In the reference determinant of CCSD(T), Hf(NMe2)⁺ is a mixture of spins (⟨S²⟩ is 0.42, against 0.00 for a pure singlet), which makes CCSD(T) less sure.", "ωB97M-V": 5.9, "PBE0-D3(BJ)": 5.9, "r²SCAN-D4": 5.88, "B2GP-PLYP-D3(BJ)": 5.8, "CCSD(T)": 5.93}, {"member": "HfF(NMe2)", "ωB97M-V": 6.59, "PBE0-D3(BJ)": 6.33, "r²SCAN-D4": 6.09, "B2GP-PLYP-D3(BJ)": 6.45, "CCSD(T)": 6.67}, {"member": "HfF2(NMe2)", "ωB97M-V": 6.81, "PBE0-D3(BJ)": 6.84, "r²SCAN-D4": 6.87, "B2GP-PLYP-D3(BJ)": 6.81, "CCSD(T)": 6.83}, {"member": "HfF3(NMe2)", "note": "HfF3(NMe2)⁺ keeps 1 imaginary mode, of up to 66i cm⁻¹, which pushing the atoms that way didn't remove.", "ωB97M-V": 8.53, "PBE0-D3(BJ)": 8.42, "r²SCAN-D4": 8.34, "B2GP-PLYP-D3(BJ)": 8.57, "CCSD(T)": 8.63}], "agreement": {"margin": 0.05, "all methods": {"on_each_member's_sign": {"agree": 4, "disagree": 0}, "on_each_pair's_order": {"agree": 6, "disagree": 0}}, "PBE0-D3(BJ) against ωB97M-V": {"on_each_member's_sign": {"agree": 4, "disagree": 0}, "on_each_pair's_order": {"agree": 6, "disagree": 0}, "mean_difference": -0.085, "mean_absolute_difference_as_percent_of_the_mean_size": 1.4, "mean_absolute_difference_in_changes_between_members_as_percent_of_their_mean_size": 12.1}, "r²SCAN-D4 against ωB97M-V": {"on_each_member's_sign": {"agree": 4, "disagree": 0}, "on_each_pair's_order": {"agree": 6, "disagree": 0}, "mean_difference": -0.162, "mean_absolute_difference_as_percent_of_the_mean_size": 2.8, "mean_absolute_difference_in_changes_between_members_as_percent_of_their_mean_size": 22.8}, "B2GP-PLYP-D3(BJ) against ωB97M-V": {"on_each_member's_sign": {"agree": 4, "disagree": 0}, "on_each_pair's_order": {"agree": 6, "disagree": 0}, "mean_difference": -0.05, "mean_absolute_difference_as_percent_of_the_mean_size": 1.0, "mean_absolute_difference_in_changes_between_members_as_percent_of_their_mean_size": 7.9}, "CCSD(T) against ωB97M-V": {"on_each_member's_sign": {"agree": 4, "disagree": 0}, "on_each_pair's_order": {"agree": 6, "disagree": 0}, "mean_difference": 0.0575, "mean_absolute_difference_as_percent_of_the_mean_size": 0.8, "mean_absolute_difference_in_changes_between_members_as_percent_of_their_mean_size": 3.6}}}, {"quantity": "the adiabatic electron affinity, in eV", "methods_and_checks": ["Single points in PySCF, in a triple-zeta basis with diffuse functions (quadruple zeta for CCSD(T)), on ωB97X-D3(BJ) structures, with a shared spin–orbit shift and, unless the value is vertical, zero-point energy. A member may never have been made. Each ion has the lowest form that any start reached. Other isomers weren't searched for, and may lie lower. The check that follows covers only the members that are marked as within it. On 36 measured adiabatic electron affinities of transition metals' compounds (mostly oxides and carbonyls, with only two halides), ωB97M-V is off by a mean of 0.20 eV (9.8%), which passes the limit of 12% that was set beforehand, as do its trends."], "members": [{"member": "Hf(NMe2)", "note": "The lowest form found of Hf(NMe2)⁻ doesn't hold its electron in ωB97M-V."}, {"member": "HfF(NMe2)", "ωB97M-V": 0.31, "PBE0-D3(BJ)": 0.45, "r²SCAN-D4": 0.62, "B2GP-PLYP-D3(BJ)": 0.32, "CCSD(T)": 0.31}, {"member": "HfF2(NMe2)", "ωB97M-V": 0.73, "PBE0-D3(BJ)": 0.64, "r²SCAN-D4": 0.56, "B2GP-PLYP-D3(BJ)": 0.74, "CCSD(T)": 0.86}, {"member": "HfF3(NMe2)", "ωB97M-V": 0.06, "PBE0-D3(BJ)": 0.07, "r²SCAN-D4": 0.1, "B2GP-PLYP-D3(BJ)": 0.06, "CCSD(T)": 0.14}], "agreement": {"margin": 0.05, "all methods": {"on_each_member's_sign": {"agree": 3, "disagree": 0}, "on_each_pair's_order": {"agree": 2, "disagree": 1}}, "PBE0-D3(BJ) against ωB97M-V": {"on_each_member's_sign": {"agree": 3, "disagree": 0}, "on_each_pair's_order": {"agree": 3, "disagree": 0}, "mean_difference": 0.02, "mean_absolute_difference_as_percent_of_the_mean_size": 21.8, "mean_absolute_difference_in_changes_between_members_as_percent_of_their_mean_size": 34.3}, "r²SCAN-D4 against ωB97M-V": {"on_each_member's_sign": {"agree": 3, "disagree": 0}, "on_each_pair's_order": {"agree": 2, "disagree": 1}, "mean_difference": 0.06, "mean_absolute_difference_as_percent_of_the_mean_size": 47.3, "mean_absolute_difference_in_changes_between_members_as_percent_of_their_mean_size": 71.6}, "B2GP-PLYP-D3(BJ) against ωB97M-V": {"on_each_member's_sign": {"agree": 3, "disagree": 0}, "on_each_pair's_order": {"agree": 3, "disagree": 0}, "mean_difference": 0.00667, "mean_absolute_difference_as_percent_of_the_mean_size": 1.8, "mean_absolute_difference_in_changes_between_members_as_percent_of_their_mean_size": 1.5}, "CCSD(T) against ωB97M-V": {"on_each_member's_sign": {"agree": 3, "disagree": 0}, "on_each_pair's_order": {"agree": 3, "disagree": 0}, "mean_difference": 0.07, "mean_absolute_difference_as_percent_of_the_mean_size": 19.1, "mean_absolute_difference_in_changes_between_members_as_percent_of_their_mean_size": 19.4}}}, {"quantity": "the peak of the total cross section for ionisation by electrons, in Å²", "methods_and_checks": ["The binary-encounter-Bethe (BEB) model, on PySCF's Hartree–Fock orbitals with its threshold moved to DFT's ionisation energy, or on G₀W₀'s levels from ωB97X-D3(BJ). Both have core potentials beyond Ne. On 1 measured peak cross section of a transition metal's compound, BEB on Hartree–Fock's levels is off by 0.30 Å² (2.0%), but that is too few to judge."], "members": [{"member": "Hf(NMe2)", "BEB on Hartree–Fock's levels": 14.5, "BEB on G₀W₀'s levels": 15.9}, {"member": "HfF(NMe2)", "BEB on Hartree–Fock's levels": 13.2, "BEB on G₀W₀'s levels": 15.1}, {"member": "HfF2(NMe2)", "BEB on Hartree–Fock's levels": 13.1, "BEB on G₀W₀'s levels": 15.1}, {"member": "HfF3(NMe2)", "BEB on Hartree–Fock's levels": 13.1, "BEB on G₀W₀'s levels": 15.2}], "agreement": {"BEB on G₀W₀'s levels against BEB on Hartree–Fock's levels": {"on_each_member's_sign": {"agree": 4, "disagree": 0}, "on_each_pair's_order": {"agree": 3, "disagree": 1, "too_close_to_tell": 2}, "mean_difference": 1.85, "mean_absolute_difference_as_percent_of_the_mean_size": 13.7, "mean_absolute_difference_in_changes_between_members_as_percent_of_their_mean_size": 51.2}}}, {"quantity": "the mean static electronic polarisability, in Å³", "methods_and_checks": ["ωB97M-V without its VV10 term, in PySCF, with all electrons in x2c-TZVPPall and diffuse functions. The polarisability is the electronic part alone, from the dipole in small static fields. The check that follows covers only the members that are marked as within it. On 16 measured polarisabilities (of hydrides, halides, three metallocenes and OsO4), ωB97M-V is off by a mean of 0.31 Å³ (3.6%), which passes the limit of 6% that was set beforehand, as do its trends."], "members": [{"member": "Hf(NMe2)", "ωB97M-V": 18.8}, {"member": "HfF(NMe2)", "ωB97M-V": 16.1}, {"member": "HfF2(NMe2)", "ωB97M-V": 12.5}, {"member": "HfF3(NMe2)", "ωB97M-V": 10.5}]}]}